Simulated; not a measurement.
{"step": "Hf(NH2)Cp2Cl2* → Hf(HCl)Cp2(NH)Cl*", "abbreviations": {"Cp": "cyclopentadienyl, C5H5"}, "face": "HfN(100)", "about": "Part of a network of reactions for the thermal atomic layer deposition of HfN on itself. The slab was cut from the crystal at rev-vdW-DF2's lattice (a = 4.529 Å), and is 6.9 Å thick, with its lowest 50% of atoms held and Hf and N outermost. In rev-vdW-DF2 it had the lowest surface energy of 6 endings with the film's own formula, of 6 low-index faces that aren't polar, each in its smallest cell. In rev-vdW-DF2's tests of this slab with Cl, CO and an adatom, a finer k-mesh than the energies' moved an energy of adsorption by up to 0.02 eV (1.1%), a wider cell (where the site was the same) by 0.01 eV (0.6%), and more held layers by 0.07 eV (3.0%), where the percentages are of those energies' mean size. Its low work function can bring the program's warning of density in the vacuum, but 7.5 Å more vacuum moved the energies of NH₃, NH₂ and Br by at most 0.001 eV (0.1% of their binding). Vibrations are taken on a rigid slab, so by the reduced mass the stretch of a bond to one of its N, other than H's, can be a quarter or more too low.", "method": "Plane-wave PAW DFT in our DFT code. rev-vdW-DF2 made the structures and vibrations, from starts that learned potentials proposed, and r²SCAN+rVV10, optB88-vdW and RPBE are single points on those structures. optB88-vdW is close kin to rev-vdW-DF2, so their agreement shows little, and RPBE has no dispersion, so it binds large fragments too weakly. A star marks what is adsorbed. Each fragment is alone in its cell on a clean face, where a film that grows is crowded and rough. Energies are electronic, with no zero-point energy unless they say so. The slab is Hf60N60, with its lowest 60 atoms held, in a cell of 1.54 nm² by 27.5 Å, with a dipole correction. Its k-mesh is 2×2 shifted for structures and 3×3 shifted for energies, which are extrapolated from a Gaussian smearing of 0.2 eV. Each energy had a search for lower electronic states. rev-vdW-DF2's also tested for a magnet, and the other methods have spin only where it found one. Wavenumbers are with the slab held still, so by the reduced mass the stretch of a bond to one of its atoms is too low, by up to about half where that atom is much the lighter. Reactants and products are each at their lowest found, and apart, from runs that aren't among those timed here. Atoms count as bonded within 1.22 times the sum of their covalent radii plus 0.1 Å, and hollows of different stacking aren't told apart.", "search": "The learned potential PET-MAD began 36 scans and 80 guesses with the bonds half made, and refined the lowest. DFT tried 1 of the lowest paths, and a lower one may exist. Moves between sites and conformers are taken to be faster than the step. One calculator jumped between all these structures, which is the likely cause of any warning on its trajectory's energy.", "known_errors": ["Against 15 barriers of small molecules on Ru, Rh, Ir and NiAl, derived from measurements (three are those of functionals that match molecular beams, one of them RPBE), the mean absolute error was 0.41 eV (46% of the mean size) in rev-vdW-DF2, 0.50 (55%) in r²SCAN+rVV10, 0.35 (39%) in optB88-vdW and 0.16 (18%) in RPBE. On average rev-vdW-DF2 put the 7 from the gas 0.56 eV (77%) too low, the 5 splittings on the surface 0.29 eV (31%) too low and the 3 recombinations 0.28 eV (22%) too high. In rev-vdW-DF2, 29 differences between them of over 0.2 eV (0.87 on average) were 58% off, and 86% had the right sign. So rev-vdW-DF2 missed our pass mark (0.2 eV and 25%, with differences under 50% off and 85% right in sign). RPBE met it. Trends between faces are barely tested. No measured case had a halogen, a precursor or a large ligand, or was on Mo or a silicide.", "In all 26 whole reactions that were checked against tabulated enthalpies (of metal halides, carbonyls and RuO₄), all four methods put the way from the gaseous precursor to the film too far uphill, by a mean 1.6 to 1.9 eV a molecule (47% to 57% of the mean size). Their spread doesn't show this error, and how it's shared among the steps is unknown.", "A random 162 steps were searched again on PET-MAD alone, about three times as hard and from another seed. In rev-vdW-DF2 its top was over 0.1 eV lower (about 14% of a typical barrier) in 24, and that much higher in 11. Only 10 of the lower ones were converged saddles that lead to the products, and those were at most 0.5 eV lower.", "As a test of the program alone, VASP made r²SCAN+rVV10 single points on the same structures for 1099 steps of smaller fragments without spin. Its barriers differed from our DFT code's by a mean 0.004 eV (0.6% of their mean size), and by at most 0.03."], "outcome": "On the lowest proposed path DFT couldn't converge this step's saddle, so the barrier is only an estimate, which may be too high or too low. The top is no stationary point: DFT relaxed it with its reacting coordinates held where PET-MAD's path was highest, and with springs on any other bond within the adsorbate that was about to part. ", "reaction_energy_eV": {"r²SCAN+rVV10": 1.68, "optB88-vdW": 1.54, "RPBE": 1.93, "signs": "agree"}, "in_rev-vdW-DF2": {"apart": {"Hf(NH2)Cp2Cl2*": "Hf to 2 Hf; C to 2 Hf; C to 1 Hf (×2); Cl to 1 Hf (×2); N to 1 Hf", "Hf(HCl)Cp2(NH)Cl*": "Hf to 4 Hf and 1 N; C to 1 Hf (×5); Cl to 1 Hf; N to 1 Hf"}, "at_the_top": {"bonds_to_the_slab_Å": {"Hf1–Hf(s)": [3.14], "C12–Hf(s)": [2.45], "C14–Hf(s)": [2.86], "C16–Hf(s)": [2.83], "C18–Hf(s)": [2.52, 2.6], "C20–Hf(s)": [2.32], "Cl22–Hf(s)": [2.67], "Cl23–Hf(s)": [2.77], "N24–Hf(s)": [2.24, 2.54]}, "own_bonds_Å": {"Hf1–C2": 2.57, "Hf1–C4": 2.56, "C2–C4": 1.42, "Hf1–C6": 2.52, "C4–C6": 1.42, "Hf1–C8": 2.5, "C6–C8": 1.43, "Hf1–C10": 2.54, "C2–C10": 1.42, "C8–C10": 1.42, "C12–C14": 1.46, "C14–C16": 1.39, "C16–C18": 1.49, "Hf1–C20": 2.43, "C12–C20": 1.53, "C18–C20": 1.56, "Hf1–H21": 2.06, "C20–H21": 1.15, "Hf1–Cl22": 2.5, "Hf1–Cl23": 3.03, "Hf1–N24": 2.0, "Cl23–H25": 1.36}, "bader_charge_e": -1.99, "bader_charges_e": {"Hf1": 2.08, "C2": -0.14, "C4": -0.14, "C6": -0.16, "C8": -0.16, "C10": -0.13, "C12": -0.29, "C14": -0.14, "C16": -0.21, "C18": -0.37, "C20": -0.49, "Cl22": -0.72, "Cl23": -0.52, "N24": -1.41}, "work_function_eV": {"clean": 2.87, "with_it": 2.73}, "d_band_centre_of_the_bonded_atoms_when_clean_eV": 1.44, "largest_move_of_a_slab_atom_Å": 0.48, "wavenumbers_cm-1": "124i 41 48 52 69 76 84 98 105 124 148 187 193 211 220 234 245 261 268 277 288 356 378 430 496 521 528 596 597 601 614 649 673 722 750 758 781 787 803 807 829 830 832 857 879 881 890 962 988 1002 1006 1028 1051 1052 1054 1121 1177 1189 1247 1281 1312 1354 1362 1412 1424 1427 1750 2455 2926 2982 3049 3068 3120 3130 3139 3146 3155 3303"}}, "doubts": ["Some of these results are doubtful; see the notes after them."], "notes_on_the_results": {"doubts": ["Hf(NH2)Cp2Cl2* has a ring that lies on the slab, and holds its Hf by only one carbon, so it's well on the way to splitting.", "Hf(HCl)Cp2(NH)Cl* has a ring that lies on the slab, and holds its Hf by only one carbon, so it's well on the way to splitting."]}, "run_times": ["a search for a fragment's poses with the learned potential PET-MAD (146 atoms): 1,836 s on 16 vCPUs (AMD EPYC).", "a search for a step's saddles with the learned potential PET-MAD (146 atoms): 3,305 s on 16 vCPUs (AMD EPYC).", "rev-vdW-DF2 search for a saddle and its ends in our DFT code, with the learned potential PET-MAD choosing the steps (146 atoms): 2,835 s on 16 vCPUs (Intel Xeon).", "rev-vdW-DF2 relaxation of a slab in our DFT code (120 atoms): 125 s on 16 vCPUs (AMD EPYC).", "a run of our DFT code that needed more memory, 2 runs (120 to 146 atoms): 345 to 382 s each on 16 vCPUs (AMD EPYC).", "rev-vdW-DF2 single point on a slab in our DFT code, with a search for lower electronic states, 2 runs (120 to 146 atoms): 862 to 1,102 s each on 32 vCPUs (AMD EPYC, Intel Xeon).", "r²SCAN+rVV10 single point on a slab in our DFT code, with a search for lower electronic states, 2 runs (120 to 146 atoms): 765 to 994 s each on 16 vCPUs (Intel Xeon).", "optB88-vdW single point on a slab in our DFT code, with a search for lower electronic states, 2 runs (120 to 146 atoms): 282 to 323 s each on 16 vCPUs (AMD EPYC, Intel Xeon).", "RPBE single point on a slab in our DFT code, with a search for lower electronic states, 2 runs (120 to 146 atoms): 226 to 702 s each on 16 vCPUs (Intel Xeon).", "rev-vdW-DF2 single point on a slab in our DFT code, with a search for lower electronic states (120 atoms): 122 s on 16 vCPUs (AMD EPYC).", "rev-vdW-DF2 force constants of an adsorbate by finite differences in our DFT code, 5 runs (146 atoms): 1,540 to 2,614 s each on 16 vCPUs (AMD EPYC, Intel Xeon)."]}